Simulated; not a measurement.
{"formula": "InAl7N8", "space_group": "Cm", "property": "a dopant's or impurity's charge states, levels and formation energy", "of": {"defect": "interstitial Ru"}, "series": ["Guests between the atoms in InAl7N8 (Cm)", "Ru between the atoms in different crystals"], "results": {"r²SCAN": {"method": {"name": "r²SCAN supercell at one k-point, searched from several starting structures in PBEsol, corrected for its size, and set against HSE06's band edges, with the energies of the states that are stable or nearly so from a larger supercell of 128 atoms", "program": "VASP 6.6.1 for the supercells and the alignment of the band edges, and our DFT code for the host's permittivities, gap in HSE06 and competing phases, with our own scripts for the search, the relaxations and the size correction", "known_error": "As it's run here, against 10 measured levels of interstitials (all in Si or Ge), this method was 0.08 eV off on average, or 7% of the gap (18% at worst), where guessing mid-gap is 27% off. Any that it didn't find in the gap (2) count as at its edge. That passed our mark. As it's run here, against 33 measured levels of 4d and 5d metals on a site (21 in Si or Ge), this method was 0.18 eV off on average, or 14% of the gap (35% at worst), and mostly too high, where guessing mid-gap is 26% off. Any that it didn't find in the gap (5) count as at its edge. That passed our mark. The tests of the method as it's run here weren't blind: the calculation, and our rules for which values count, were refined after results on those cases had been seen, though nothing was fitted to them. Formation energies were checked only for 8 interstitial 3d metals in Si, and were 0.43 eV (16%) from measured ones on average, and mostly too low.", "formation_energies": "They are VASP's, all lowered by 0.08 eV, which is our DFT code's difference from it on single points at a charge of +2, each with its own elements. That is because VASP's PAW files here are lighter."}, "values": {"host_band_gap_in_HSE06_eV": 4.53, "stable_charges": null, "transition_levels": [{"charges": "+3/+2", "above_valence_band_eV": 0.67, "below_conduction_band_eV": 3.86}, {"charges": "+2/+1", "above_valence_band_eV": 3.3, "below_conduction_band_eV": 1.23}, {"charges": "+1/0", "above_valence_band_eV": null, "below_conduction_band_eV": null}, {"charges": "0/-1", "above_valence_band_eV": null, "below_conduction_band_eV": null}, {"charges": "-1/-2", "above_valence_band_eV": 4.46, "below_conduction_band_eV": 0.08}], "formation_energy_with_fermi_level_at_valence_band_top_eV": {"+4": 2.06, "+3": 1.69, "+2": 2.36, "+1": 5.66, "0": null, "-1": 12.52, "-2": 16.98, "-3": 22.45}, "formation_energy_with_fermi_level_in_mid_gap_eV": 6.89, "growth_for_these_energies": {"chemical_potentials_from_elements_at_0_K_eV": {"Ru": -0.97}, "in_equilibrium_with": ["the phases into which the crystal would decompose, in its place", "elemental In", "solid InN from the Materials Project", "solid RuIn₃ from the Materials Project"]}, "unpaired_electrons": {"+3": 1, "+2": 0, "+1": 1, "0": 0, "-1": 1, "-2": 0}}, "bader_charges": {"method": "Bader's partition of r²SCAN's density in our DFT code, on VASP's structures and spins, in units of e. They are usually much smaller than formal charges.", "by_the_cell's_charge": {"+3": {"guest": 0.75, "nearest_neighbours": [{"element": "Al", "count": 3, "mean_charge": 2.5, "in_the_perfect_crystal": 2.5}, {"element": "N", "count": 6, "mean_charge": -2.13, "in_the_perfect_crystal": -2.38}]}, "+2": {"guest": 0.4, "nearest_neighbours": [{"element": "Al", "count": 5, "mean_charge": 2.5, "in_the_perfect_crystal": 2.5}, {"element": "N", "count": 6, "mean_charge": -2.18, "in_the_perfect_crystal": -2.38}]}, "+1": {"guest": -0.03, "nearest_neighbours": [{"element": "Al", "count": 5, "mean_charge": 2.49, "in_the_perfect_crystal": 2.5}, {"element": "N", "count": 6, "mean_charge": -2.23, "in_the_perfect_crystal": -2.38}]}, "−1": {"guest": -0.96, "nearest_neighbours": [{"element": "Al", "count": 2, "mean_charge": 2.43, "in_the_perfect_crystal": 2.5}, {"element": "N", "count": 2, "mean_charge": -2.23, "in_the_perfect_crystal": -2.49}]}, "−2": {"guest": -1.41, "nearest_neighbours": [{"element": "Al", "count": 3, "mean_charge": 2.44, "in_the_perfect_crystal": 2.5}, {"element": "N", "count": 2, "mean_charge": -2.27, "in_the_perfect_crystal": -2.49}]}}}, "second_code": {"method": "Our DFT code repeated the stable states in r²SCAN as single points on VASP's structures and spins, with its own PAW files and its own energies of the elements. It then searched each for a lower electronic state, with the spin free and the atoms held. The structures, the band edges, any change in a larger supercell and any hydrogen-like estimate are taken from the first calculation, so those aren't checked.", "levels_above_valence_band": {"(+3/+2)": {"VASP_eV": 0.67, "dft_eV": 0.7, "difference_as_percent_of_the_gap": 0.7}, "(+2/+1)": {"VASP_eV": 3.3, "dft_eV": 3.27, "difference_as_percent_of_the_gap": -0.5}, "(−1/−2)": {"VASP_eV": 4.46, "dft_eV": 4.45, "difference_as_percent_of_the_gap": -0.2}}, "formation_energy_from_the_elements_in_mid_gap": {"VASP_eV": 6.0, "dft_eV": 5.92, "difference_as_percent": -1.4}, "search_by_charge": {"+3": "It found no state more than 0.05 eV lower.", "+2": "It found no state more than 0.05 eV lower.", "+1": "It found no state more than 0.05 eV lower.", "−1": "It found no state more than 0.05 eV lower.", "−2": "It found no state more than 0.05 eV lower."}}, "g0w0": {"method": "Our DFT code ran G₀W₀ from r²SCAN, without spin–orbit coupling, on the host's own cell, with a k-mesh of 3×3×3, and on the defect's closed shells, with the supercell's 64 sites and one k-point. A closed shell's quasiparticle gives the level with the atoms held, and our own code corrects that for the cell's size, taking its charge as a point. VASP's energy of the relaxation that follows is added where an electron leaves, and subtracted where one arrives. A level that takes several electrons at once is the mean of its steps. These levels weren't converged in the cell's size or checked against measurements, and a d or f level can depend strongly on the functional from which G₀W₀ starts.", "host's_gap_eV": 5.17, "levels": {"(+3/+2)": {"r²SCAN's_level_as_percent_of_HSE06's_gap": 15, "G₀W₀'s_level_above_its_valence_band_eV": 0.76, "as_percent_of_its_gap": 15, "steps": [{"from_charge": 2, "to_charge": 3, "G₀W₀'s_level_with_the_atoms_held_eV": 0.1, "r²SCAN's_relaxation_energy_eV": 0.56, "change_in_a_larger_supercell_eV": 0.1}]}, "(+2/+1)": {"r²SCAN's_level_as_percent_of_HSE06's_gap": 73, "G₀W₀'s_level_above_its_valence_band_eV": 3.4, "as_percent_of_its_gap": 66, "steps": [{"from_charge": 2, "to_charge": 1, "G₀W₀'s_level_with_the_atoms_held_eV": 4.23, "r²SCAN's_relaxation_energy_eV": 0.93, "change_in_a_larger_supercell_eV": 0.1}]}, "(−1/−2)": {"r²SCAN's_level_as_percent_of_HSE06's_gap": 98, "G₀W₀'s_level_above_its_valence_band_eV": 4.76, "as_percent_of_its_gap": 92, "steps": [{"from_charge": -2, "to_charge": -1, "G₀W₀'s_level_with_the_atoms_held_eV": 3.86, "r²SCAN's_relaxation_energy_eV": 0.64, "change_in_a_larger_supercell_eV": 0.26}]}}}}, "HSE06": {"method": {"name": "HSE06 supercell at one k-point, with the atoms relaxed from where r²SCAN left them after a search in PBEsol, and corrected for its size, with r²SCAN's changes of energy in a larger supercell of 128 atoms", "program": "Our DFT code, after the semilocal runs in VASP 6.6.1, with our own scripts for the search, the relaxations and the size correction", "known_error": "As it's run here, against 9 measured levels of interstitials (all in Si or Ge), this method was 0.13 eV off on average, or 12% of the gap (28% at worst), where guessing mid-gap is 26% off. Any that it didn't find in the gap (2) count as at its edge. That missed our pass mark, since it lacked over a fifth of the levels. It gave no value for 1 more. As it's run here, against 33 measured levels of 4d and 5d metals on a site (21 in Si or Ge), this method was 0.12 eV off on average, or 10% of the gap (32% at worst), and mostly too high, where guessing mid-gap is 26% off. Any that it didn't find in the gap (6) count as at its edge. That passed our mark. The tests of the method as it's run here weren't blind: the calculation, and our rules for which values count, were refined after results on those cases had been seen, though nothing was fitted to them."}, "values": {"host_band_gap_eV": 4.54, "stable_charges": null, "transition_levels": [{"charges": "+3/+2", "above_valence_band_eV": 0.47, "below_conduction_band_eV": 4.07}, {"charges": "+2/+1", "above_valence_band_eV": 3.22, "below_conduction_band_eV": 1.32}, {"charges": "+1/-1", "above_valence_band_eV": null, "below_conduction_band_eV": null}, {"charges": "-1/-2", "above_valence_band_eV": 4.46, "below_conduction_band_eV": 0.08}], "capture_of_a_carrier": {"charge_before": 1, "captures": "hole", "zero_phonon_line_eV": 3.22, "relaxation_energy_eV": 1.16, "mean_phonon_energy_meV": 60, "huang_rhys_factor": 19.2, "classical_barrier_to_nonradiative_capture_eV": 0.91, "emission_peak_if_radiative_eV": 2.05, "emission_width_at_300_K_eV": 0.69}}}, "DD-RSH-CAM": {"method": {"name": "DD-RSH-CAM supercell at one k-point, with the atoms relaxed from where r²SCAN left them after a search in PBEsol, and corrected for its size, with r²SCAN's changes of energy in a larger supercell of 128 atoms", "program": "Our DFT code, after the semilocal runs in VASP 6.6.1, with our own scripts for the search, the relaxations and the size correction", "known_error": "As it's run here, against 9 measured levels of interstitials (all in Si or Ge), this method was 0.23 eV off on average, or 20% of the gap (54% at worst), and mostly too high, where guessing mid-gap is 26% off. Any that it didn't find in the gap (2) count as at its edge. That missed our pass mark, since it lacked over a fifth of the levels. It gave no value for 1 more. As it's run here, against 31 measured levels of 4d and 5d metals on a site (21 in Si or Ge), this method was 0.17 eV off on average, or 13% of the gap (32% at worst), and mostly too high, where guessing mid-gap is 25% off. Any that it didn't find in the gap (6) count as at its edge. That passed our mark. It gave no value for 2 more. The tests of the method as it's run here weren't blind: the calculation, and our rules for which values count, were refined after results on those cases had been seen, though nothing was fitted to them."}, "values": {"host_band_gap_eV": 5.22, "stable_charges": null, "transition_levels": [{"charges": "+3/+2", "above_valence_band_eV": 0.9, "below_conduction_band_eV": 4.31}, {"charges": "+2/+1", "above_valence_band_eV": 3.67, "below_conduction_band_eV": 1.54}, {"charges": "+1/-1", "above_valence_band_eV": null, "below_conduction_band_eV": null}, {"charges": "-1/-2", "above_valence_band_eV": 5.16, "below_conduction_band_eV": 0.06}], "capture_of_a_carrier": {"charge_before": 1, "captures": "hole", "zero_phonon_line_eV": 3.67, "relaxation_energy_eV": 1.19, "mean_phonon_energy_meV": 63, "huang_rhys_factor": 18.9, "classical_barrier_to_nonradiative_capture_eV": 1.29, "emission_peak_if_radiative_eV": 2.48, "emission_width_at_300_K_eV": 0.7}}}}, "agreement": "This defect has no settled list of stable charges in r²SCAN, HSE06 or DD-RSH-CAM, so the functionals aren't compared on those, or on whether it has donor or acceptor levels. Of the levels that can be compared, (+3/+2) differs most: r²SCAN, HSE06 and DD-RSH-CAM put it 15%, 10% and 17% of the way up their gaps, and differ by 7% of the gap. Levels that aren't settled in r²SCAN, HSE06 and DD-RSH-CAM are left out of this comparison, and may differ more. These results aren't independent: the hybrids start from r²SCAN's structures and spins, or from each other's, and try no other charge, and r²SCAN takes HSE06's band edges.", "formation_energy_from_the_elements_in_mid_gap": {"about": "The guest comes from its element at 0 K, and any atom that it replaces returns to its own, so no compound limits their chemical potentials. The Fermi level is in the middle of HSE06's gap, and each method has its own lowest charge there. The elements have r²SCAN's structures and magnetic orders in each method, but for weak moments and moves worth under 0.05 eV, and any change that r²SCAN found in a larger supercell is added in each. Unless it's noted otherwise, the r²SCAN and rev-vdW-DF2 values are VASP's, shifted by our DFT code's difference from it on single points in r²SCAN. The HSE06 value comes from the same code and supercells as its levels, with no dispersion forces. The rev-vdW-DF2 value comes from single points in VASP on r²SCAN's structures and spins, at each charge within 0.5 eV of the lowest in r²SCAN. HSE06's and rev-vdW-DF2's formation energies haven't been checked against measurements.", "r²SCAN": {"program": "VASP, shifted towards our DFT code", "charge": 2, "energy_eV": 5.92}, "HSE06": {"no_value": "It isn't settled in this method."}, "rev-vdW-DF2": {"program": "VASP, shifted towards our DFT code", "charge": 2, "energy_eV": 6.21}, "agreement": {"on_the_sign": "they agree", "spread_eV": 0.29, "spread_as_percent_of_the_mean_size": 5}}, "explaining_quantities": {"about": "These are for the first supercell, and the charges that came out stable, except those whose energy is only an estimate. Each functional relaxes from the last one's structure, and stops once it's predicted to gain under 8 meV more (16 in r²SCAN, after its first step), so distances may be a few hundredths of an Å off its own minimum, or still the last one's. One k-point can split bonds that should be equal, by as much as 6% for a soft centre in a narrow gap, and so a splitting of that size doesn't show a real distortion. A guest's move off its site may be false too. Orbitals are Kohn–Sham ones at the supercell's one k-point, which misses the band edges, and count from that functional's own valence-band top with no correction for the cell's charge, so they aren't transition levels. The nearest atoms needn't all be bonded.", "host_band_edges_on_r²SCAN's_structure_with_the_mean_potentials_aligned": {"r²SCAN": {"valence_band_top_eV": 0.0, "conduction_band_bottom_eV": 3.81}, "HSE06": {"valence_band_top_eV": -0.63, "conduction_band_bottom_eV": 3.9}}, "host_static_permittivity_in_r²SCAN_principal_values": [8.3, 8.3, 9.5], "r²SCAN": {"moments_and_shares": "within VASP's atomic spheres", "by_charge": {"+3": {"is_settled": false, "nearest_atoms_Å": {"N": [2.07, 2.16, 2.16, 2.19, 2.19, 2.26], "Al": [2.31, 2.31, 2.42]}, "largest_move_of_a_host_atom_Å": 0.85, "the_cell's_moment_μB": 1, "moment_on_the_guest_μB": 0.67, "highest_filled_orbital": {"eV": 0.29, "percent_on_the_guest": 56}, "lowest_empty_orbital": {"eV": 1.05, "percent_on_the_guest": 71}}, "+2": {"is_settled": false, "nearest_atoms_Å": {"N": [2.18, 2.18, 2.2, 2.23, 2.23, 2.25], "Al": [2.27, 2.27, 2.36, 2.65, 2.65]}, "largest_move_of_a_host_atom_Å": 0.82, "the_cell's_moment_μB": 0, "highest_filled_orbital": {"eV": 0.93, "percent_on_the_guest": 72}, "lowest_empty_orbital": {"eV": 3.67, "percent_on_the_guest": 68}}, "+1": {"is_settled": false, "nearest_atoms_Å": {"N": [2.23, 2.23, 2.28, 2.28, 2.28, 2.59], "Al": [2.32, 2.32, 2.32, 2.56, 2.57]}, "largest_move_of_a_host_atom_Å": 0.85, "the_cell's_moment_μB": 1, "moment_on_the_guest_μB": 0.74, "highest_filled_orbital": {"eV": 2.53, "percent_on_the_guest": 68}, "lowest_empty_orbital": {"eV": 3.51, "percent_on_the_guest": 72}}, "-1": {"is_settled": false, "nearest_atoms_Å": {"N": [2.05, 2.06], "Al": [2.16, 2.33]}, "largest_move_of_a_host_atom_Å": 1.09, "the_cell's_moment_μB": 1, "moment_on_the_guest_μB": 0.83, "highest_filled_orbital": {"eV": 2.27, "percent_on_the_guest": 78}, "lowest_empty_orbital": {"eV": 3.25, "percent_on_the_guest": 83}}, "-2": {"is_settled": false, "nearest_atoms_Å": {"N": [2.08, 2.15], "Al": [2.16, 2.31, 2.53]}, "largest_move_of_a_host_atom_Å": 1.06, "the_cell's_moment_μB": 0, "highest_filled_orbital": {"eV": 2.68, "percent_on_the_guest": 81}, "lowest_empty_orbital": {"eV": 4.41, "percent_on_the_guest": 23}}}}, "HSE06": {"moments_and_shares": "Hirshfeld's and Voronoi's, in our DFT code", "by_charge": {"+3": {"is_settled": false, "nearest_atoms_Å": {"N": [2.05, 2.14, 2.14, 2.17, 2.17, 2.23], "Al": [2.31, 2.31, 2.44]}, "largest_move_of_a_host_atom_Å": 0.87, "the_cell's_moment_μB": 1, "moment_on_the_guest_μB": 0.67, "highest_filled_orbital": {"eV": 0.19, "percent_on_the_guest": 36}, "lowest_empty_orbital": {"eV": 2.16, "percent_on_the_guest": 58}}, "+2": {"is_settled": false, "nearest_atoms_Å": {"N": [2.16, 2.16, 2.18, 2.21, 2.21, 2.22], "Al": [2.28, 2.28, 2.38, 2.66, 2.66]}, "largest_move_of_a_host_atom_Å": 0.83, "the_cell's_moment_μB": 0, "highest_filled_orbital": {"eV": 0.78, "percent_on_the_guest": 54}, "lowest_empty_orbital": {"eV": 4.9, "percent_on_the_guest": 48}}, "+1": {"is_settled": false, "nearest_atoms_Å": {"N": [2.22, 2.22, 2.26, 2.26, 2.27, 2.57], "Al": [2.32, 2.32, 2.34, 2.57, 2.57]}, "largest_move_of_a_host_atom_Å": 0.86, "the_cell's_moment_μB": 1, "moment_on_the_guest_μB": 0.7, "highest_filled_orbital": {"eV": 2.5, "percent_on_the_guest": 50}, "lowest_empty_orbital": {"eV": 4.89, "percent_on_the_guest": 56}}, "-1": {"is_settled": false, "nearest_atoms_Å": {"N": [2.02, 2.04], "Al": [2.16, 2.33]}, "largest_move_of_a_host_atom_Å": 1.09, "the_cell's_moment_μB": 1, "moment_on_the_guest_μB": 0.79, "highest_filled_orbital": {"eV": 2.31, "percent_on_the_guest": 57}, "lowest_empty_orbital": {"eV": 4.54, "percent_on_the_guest": 61}}, "-2": {"is_settled": false, "nearest_atoms_Å": {"N": [2.08, 2.12], "Al": [2.17, 2.3, 2.5]}, "largest_move_of_a_host_atom_Å": 1.05, "the_cell's_moment_μB": 0, "highest_filled_orbital": {"eV": 2.69, "percent_on_the_guest": 62}, "lowest_empty_orbital": {"eV": 5.21, "percent_on_the_guest": 14}}}}, "DD-RSH-CAM": {"moments_and_shares": "Hirshfeld's and Voronoi's, in our DFT code", "by_charge": {"+3": {"is_settled": false, "nearest_atoms_Å": {"N": [2.05, 2.14, 2.14, 2.16, 2.16, 2.23], "Al": [2.31, 2.31, 2.45]}, "largest_move_of_a_host_atom_Å": 0.88, "the_cell's_moment_μB": 1, "moment_on_the_guest_μB": 0.73, "highest_filled_orbital": {"eV": 0.04, "percent_on_the_guest": 30}, "lowest_empty_orbital": {"eV": 3.31, "percent_on_the_guest": 59}}, "+2": {"is_settled": false, "nearest_atoms_Å": {"N": [2.16, 2.16, 2.18, 2.21, 2.21, 2.22], "Al": [2.27, 2.27, 2.38, 2.66, 2.66]}, "largest_move_of_a_host_atom_Å": 0.84, "the_cell's_moment_μB": 0, "highest_filled_orbital": {"eV": 0.55, "percent_on_the_guest": 49}, "lowest_empty_orbital": {"eV": 5.95, "percent_on_the_guest": 19}}, "+1": {"is_settled": false, "nearest_atoms_Å": {"N": [2.21, 2.21, 2.26, 2.26, 2.29, 2.55], "Al": [2.31, 2.31, 2.34, 2.58, 2.58]}, "largest_move_of_a_host_atom_Å": 0.87, "the_cell's_moment_μB": 1, "moment_on_the_guest_μB": 0.74, "highest_filled_orbital": {"eV": 2.33, "percent_on_the_guest": 47}, "lowest_empty_orbital": {"eV": 6.05, "percent_on_the_guest": 1}}, "-1": {"is_settled": false, "nearest_atoms_Å": {"N": [2.02, 2.05], "Al": [2.16, 2.32]}, "largest_move_of_a_host_atom_Å": 1.07, "the_cell's_moment_μB": 1, "moment_on_the_guest_μB": 0.84, "highest_filled_orbital": {"eV": 2.39, "percent_on_the_guest": 54}, "lowest_empty_orbital": {"eV": 5.83, "percent_on_the_guest": 56}}, "-2": {"is_settled": false, "nearest_atoms_Å": {"N": [2.09, 2.11], "Al": [2.16, 2.29, 2.48]}, "largest_move_of_a_host_atom_Å": 1.03, "the_cell's_moment_μB": 0, "highest_filled_orbital": {"eV": 2.7, "percent_on_the_guest": 59}, "lowest_empty_orbital": {"eV": 6.12, "percent_on_the_guest": 14}}}}}, "structure": {"host": {"relaxed_in": "r²SCAN", "relaxed_by": "our DFT code", "cell": {"a": 10.17, "b": 6.315, "c": 7.464, "beta": 132.77}, "sites": [["In", "2a", 0, 0, 0], ["Al", "2a", 0.0872, 0, 0.6678], ["Al", "2a", 0.5008, 0, 0.0076], ["Al", "2a", 0.5767, 0, 0.6676], ["Al", "4b", 0.2497, 0.2528, 0.5039], ["Al", "4b", 0.3373, 0.2498, 0.1753], ["N", "2a", 0.2086, 0, 0.0022], ["N", "2a", 0.277, 0, 0.6695], ["N", "2a", 0.6919, 0, 0.0059], ["N", "2a", 0.7506, 0, 0.6437], ["N", "4b", 0.0273, 0.2674, 0.1858], ["N", "4b", 0.439, 0.2528, 0.5054]], "starting_structure": "an ordered model of a disordered alloy, made by putting other elements into a structure from the Materials Project or the Crystallography Open Database and relaxing it with the learned potential PET-OMat"}, "defect_in_r²SCAN": {"supercell_vectors_Å": [[-5.07, 6.315, 5.478], [5.07, 6.315, -5.478], [-5.1, 6.315, -5.481]], "the_16_nearest_atoms_from_the_guest_by_charge_Å": {"+3, not settled": [["N", 1.38, 0.0, -1.55], ["N", -1.44, -1.49, -0.63], ["N", -1.44, 1.48, -0.63], ["N", 1.13, -1.54, 1.07], ["N", 1.13, 1.54, 1.07], ["N", -1.4, 0.0, 1.77], ["Al", -0.89, 1.76, 1.2], ["Al", -0.89, -1.76, 1.2], ["Al", -1.63, 0.0, -1.8], ["Al", 1.92, 1.66, -0.73], ["Al", 1.92, -1.66, -0.73], ["Al", 1.9, 0.0, 2.06], ["In", -0.74, 3.17, -1.69], ["In", -0.74, -3.17, -1.69], ["N", 1.35, -3.15, -1.65], ["N", 1.35, 3.15, -1.65]], "+2, not settled": [["N", -1.43, -1.52, -0.62], ["N", -1.43, 1.52, -0.62], ["N", 1.5, 0.0, -1.6], ["N", 1.19, -1.56, 1.07], ["N", 1.19, 1.56, 1.07], ["N", -1.38, 0.0, 1.78], ["Al", -0.83, -1.75, 1.19], ["Al", -0.83, 1.76, 1.19], ["Al", -1.55, 0.0, -1.78], ["Al", 1.96, -1.62, -0.75], ["Al", 1.96, 1.62, -0.75], ["Al", 1.92, 0.0, 2.02], ["In", -0.69, -3.16, -1.69], ["In", -0.69, 3.16, -1.69], ["Al", -3.35, 1.65, -0.67], ["Al", -3.35, -1.65, -0.67]], "+1, not settled": [["N", -1.57, 1.52, -0.45], ["N", -1.57, -1.52, -0.45], ["N", 1.11, -1.56, 1.23], ["N", 1.11, 1.56, 1.23], ["N", 1.68, 0.0, -1.55], ["Al", -1.67, 0.0, -1.61], ["Al", -0.93, -1.65, 1.35], ["Al", -0.92, 1.65, 1.35], ["Al", 1.9, -1.61, -0.61], ["Al", 1.9, 1.61, -0.61], ["N", -1.56, 0.0, 2.07], ["Al", 1.82, 0.0, 2.16], ["In", -0.78, -3.12, -1.51], ["In", -0.78, 3.13, -1.51], ["N", 1.32, -3.15, -1.5], ["N", 1.32, 3.15, -1.5]], "-1, not settled": [["N", -1.44, -0.18, -1.44], ["N", 1.89, -0.2, 0.8], ["Al", -1.62, -0.22, 1.4], ["Al", 1.98, -0.24, -1.2], ["Al", -0.7, 1.46, -2.02], ["Al", -0.67, -1.8, -1.99], ["N", 1.29, 1.43, -2.02], ["In", -0.65, 2.69, 0.76], ["Al", 1.98, 1.39, 1.77], ["N", 1.3, -1.85, -2.03], ["N", -1.68, 1.47, 2.12], ["Al", 1.99, -1.77, 1.76], ["In", -0.65, -3.09, 0.78], ["N", -1.68, -1.89, 2.12], ["N", 1.48, 2.94, 0.82], ["Al", -3.25, -0.19, -1.12]], "-2, not settled": [["N", 1.92, -0.26, 0.78], ["N", -1.53, -0.22, -1.5], ["Al", -1.66, -0.26, 1.36], ["Al", 1.94, -0.28, -1.21], ["Al", -0.77, 1.4, -1.96], ["In", -0.69, 2.57, 0.73], ["N", 1.26, 1.4, -2.02], ["Al", -0.73, -1.81, -1.96], ["Al", 1.89, 1.34, 1.73], ["N", 1.26, -1.89, -2.04], ["N", -1.76, 1.42, 2.14], ["Al", 1.95, -1.81, 1.75], ["In", -0.68, -3.04, 0.76], ["N", 1.45, 2.92, 0.81], ["N", -1.77, -1.91, 2.14], ["Al", -3.3, -0.23, -1.13]]}}}, "notes": {"on all the methods": ["Charges from +4 to −4 were calculated, in a supercell of 64 atoms whose images lie 9.8 Å apart. There, at one mean-value k-point, away from Γ, VASP relaxed 233 defect structures with PBEsol, and then, with r²SCAN, the best at each charge that the defect held. A relaxation stops, often at its first step in the second functional, once it is predicted to gain under 4 meV more in the first or 8 meV in the second (16 after its first step), and that gain is counted. One that runs out of steps may have up to 50 meV left. The size correction (after Kumagai and Oba) uses a static permittivity of 8.3 to 9.5 by axis. Of the structures in PBEsol, 84 began from random places, at charges of +4, +3, +2, +1, 0, −1 and −2. Where PBEsol left other forms near the best there, the lowest few were relaxed in r²SCAN too. Last, 14 in PBEsol began from the best structure of a nearby charge. That stage, with its finds carried to nearby charges, lowered the first supercell's own state by 0.78 eV at −1, 0.91 eV at −2 and 1.02 eV at −3.", "Only its likeliest places and some random ones were calculated, so a lower one may have been missed.", "A guest that takes a host atom's site, and leaves that atom between the others, can count as this defect too, but the search often misses such forms. The values aren't compared with those of the two as separate defects, which may cost less.", "Only the nearest neighbours are listed, so longer bonds may be left out.", "Every value leaves out spin–orbit coupling, which in r²SCAN hardly changes the host's gap.", "The host was relaxed with its symmetry kept. On a coarser k-mesh that both codes took, VASP's gap with the supercell's PAW files differs from our DFT code's in HSE06 by −0.011 eV (−0.2%), and in DD-RSH-CAM by −0.041 eV (−0.8%). The conduction-band bottom is set by our DFT code's gap, so depths below it from VASP's cells would change by as much against VASP's own.", "DD-RSH-CAM's share of exact exchange comes from the electronic permittivity in r²SCAN, and wasn't made self-consistent. Fitted to the screening in the random-phase approximation on r²SCAN's bands, its inverse range is 1.43 Å⁻¹.", "The search can still miss a lower structure. In 91 settled defects of a random sample, twelve further random starting structures at each charge that they held lowered the least energy at some Fermi level by over 0.1 eV in 11, in r²SCAN's first supercell. The median of those falls was 0.4 eV (17% of the gap), and the largest 1.9 eV. Counting unstable charges too, 27 of 424 states fell by over 0.1 eV. This record's values include no such further random structures.", "To scale any error here, 0.1 eV is 2.2% of this crystal's gap in HSE06. The tests and other runs of ours that the methods' notes cite mostly used earlier builds of the programs."], "on r²SCAN": ["Aligned by the mean electrostatic potential, HSE06's valence-band top lies 0.63 eV below r²SCAN's, and its conduction-band bottom 0.09 eV above r²SCAN's, whose gap is 3.81 eV with the supercell's settings. Unless it is said below, a deep level stays put while those edges move, so its depth changes by that edge's shift.", "With r²SCAN, VASP also relaxed the states that are stable or nearly so in a larger supercell, of 128 atoms whose images lie 12.0 Å apart, and corrected them likewise. That changed their energies by −0.06 eV at +3, +0.03 eV at +2, +0.13 eV at +1, +0.11 eV at 0, +0.56 eV at −1 and +0.81 eV at −2. The results include those changes, while the structures and the relaxation that follows a capture are the first cell's. Any other charge takes the change of the nearest one that was repeated. Counting from the valence-band top, the first cell alone gave (+3/+2) at 0.58 eV; (+2/+1) at 3.20 eV; (+1/−1) at 3.22 eV; (−1/−2) at 4.20 eV. Not all of that is settled. A still larger cell might move (+1/−1) and (−1/−2) by up to as much again, either way.", "At a charge of +2, it has 6 N at 2.18 to 2.25 Å and 5 Al at 2.27 to 2.65 Å, and one Al atom has moved 0.8 Å away from it. At a charge of +1, with one unpaired electron and 79% of the atoms' spin on one Ru, it has 6 N at 2.23 to 2.59 Å and 5 Al at 2.32 to 2.57 Å, and one Al atom has moved 0.8 Å away from it. At a charge of +3, with one unpaired electron and 74% of the atoms' spin on one Ru, it has 6 N at 2.07 to 2.26 Å and 3 Al at 2.31 to 2.42 Å, and one Al atom has moved 0.9 Å away from it. At a charge of −1, with one unpaired electron and 84% of the atoms' spin on one Ru, it has 2 N at 2.05 Å and 2 Al at 2.16 to 2.33 Å, and one Al atom has moved 1.1 Å away from it. At a charge of −2, it has 2 N at 2.08 to 2.15 Å and 3 Al at 2.16 to 2.53 Å, and one Al atom has moved 1.1 Å away from it.", "At a charge of 0 it or the atoms near it can rearrange, but the best such structure that was found misses being stable by 0.23 eV where it comes nearest: it has 4 N at 2.07 to 2.42 Å and 5 Al at 2.23 to 2.50 Å, and one N atom has moved 0.7 Å away from it.", "By these energies the crystal can't form from N₂ at 1000 K and 1 bar (−1.03 eV for N), so, of the growths that its competing phases allow, the one that needs the least of that gas is taken, whether or not it is the best. These energies put the crystal 45 meV per atom above its competing phases of other formulas, so it is taken as level with them, which narrows the chemical potentials' range or fixes them. From its element at 0 K, whatever else that would form, it costs 0.97 eV less.", "The following capture's numbers are only for information, and aren't settled, since the energy of one of its two charges isn't. At a charge of −1 the defect can capture a hole from the valence-band top, which frees 3.20 eV. The atoms then move, by 14.8 amu^½ Å in mass-weighted distance, and give 0.84 eV to phonons, so the emission peaks at 2.36 eV. Of that relaxation, 0.23 eV is the correction for the cell's size, mostly for the ions' polarisation beyond it. The motion and its forces are only those within the cell. Any error in HSE06's gap passes into these energies. So this capture's relaxation probably includes a step from one well to another, which one pair of parabolas doesn't describe, and no phonon energy, Huang–Rhys factor, barrier or width is given. This capture is at the level (0/−1), 3.20 eV above the valence-band top and 1.33 eV below the conduction-band bottom. That isn't among the levels above, since the state at a charge of 0 misses being stable by 0.23 eV where it comes nearest. In that state, it has 4 N at 2.07 to 2.42 Å and 5 Al at 2.23 to 2.50 Å, and one N atom has moved 0.7 Å away from it.", "Where Ru has a partly filled d or f shell, its levels are less sure, since r²SCAN misplaces such a shell. That near the conduction-band bottom, and at so high a charge, (−1/−2) may not lie in the gap at all, given the error of the correction for the cell's size.", "The closed shell at a charge of 0 came out unstable beside a stable open one, from whose structure it may not have been started. So a lower form or spin of it may have been missed, and its energy and levels aren't settled.", "These numbers aren't settled, and are only for information. The charges that came out stable are +3, +2, +1, −1 and −2. With the Fermi level at the valence-band top, the formation energy came out at 9.32 eV at a charge of 0. Counted from the valence-band top, the runs put the level (+1/−1) at 3.43 eV.", "With the Fermi level at the valence-band top, the formation energy is 29.39 eV at a charge of −4. By these runs that charge is never stable, and in a larger cell the defect may not keep it.", "At a charge of −3, where it isn't stable, the last carriers may be the band's own, which only so small a cell holds near the defect. The size correction reaches 5.0 eV in the first supercell, so the energy at a charge of +4, +3 and +2 is less sure. The level (−1/−2) lies inside r²SCAN's own conduction band, and would leave the gap if it moved with that edge to HSE06's. HSE06 often makes so wide a gap too narrow, by a few tenths of an eV or, in the widest, by over 2 eV, so levels may lie further from one edge or both than is given, and one just inside the true gap may be missed. The edges' error also passes into the formation energies of charged states, and of those with a shallow or localised carrier.", "The chemical potentials rest on energies at 0 K in r²SCAN, by our DFT code, of the elements, the host and any competing phases, each relaxed within its symmetry and searched for lower magnetic states in small cells. Those phases were picked from lists of known and predicted crystals by earlier calculations and learned potentials' estimates, so one may have been missed. Unmeasured cells that seem to be only the host with a little of the guest weren't counted.", "At a charge of −1 and −2 the larger supercell changed the energy by far more than is usual, so the two cells may have relaxed to different structures, and the energies and levels there are less sure. The capture's numbers may then be far off, since its energy includes that change, and its relaxation is the first cell's."], "on HSE06": ["Our DFT code then relaxed the perfect cell and ten of the defect's structures in HSE06, on the same lattice. The perfect cell's atoms moved by up to 0.01 Å, which gained 0.01 eV, and the defect's structures were given the same moves beforehand. The valence-band top and the gap of 4.54 eV are HSE06's by our DFT code for the crystal's own cell, whose atoms were relaxed likewise, but on a k-mesh and with its symmetry kept. That widened the gap by 0.01 eV.", "The study in r²SCAN has these doubts. The closed shell at a charge of 0 came out unstable beside a stable open one, from whose structure it may not have been started. So a lower form or spin of it may have been missed, and its energy and levels aren't settled. The hybrid started only from its structures, so a level beside a charge of 0 isn't settled here either.", "At each structure's end our DFT code searched for a lower electronic state, with the net spin free. The atoms were held in that search, so it can miss a state that is lower only once they have moved. For the states that count it found none more than 0.03 eV lower.", "With r²SCAN, VASP also relaxed the states that are stable or nearly so in a larger supercell, of 128 atoms whose images lie 12.0 Å apart, and corrected them likewise. That changed their energies by −0.06 eV at +3, +0.03 eV at +2, +0.13 eV at +1, +0.11 eV at 0, +0.56 eV at −1 and +0.81 eV at −2. HSE06 wasn't run in that cell, and its energies at those charges are given the same changes. A still larger cell might move a level by up to as much again, either way. Any other charge takes the change of the nearest one that was repeated.", "As the Fermi level rises through the gap, the defect's charge seems to go from +3 to +2, then +1, then −1, then −2. (+3/+2) lies 0.47 eV above the valence-band top and 4.07 eV below the conduction-band bottom. (+2/+1) lies 3.22 eV above the valence-band top and 1.32 eV below the conduction-band bottom. (+1/−1) isn't settled, and came out 3.46 eV above the valence-band top and 1.08 eV below the conduction-band bottom. It takes more than one electron at once (negative U), and there the charge 0 lies 0.17 eV higher. (−1/−2) lies 4.46 eV above the valence-band top and 0.08 eV below the conduction-band bottom.", "Counting from the valence-band top, the study from r²SCAN's energies, in HSE06's gap of 4.53 eV on r²SCAN's structure, has (+3/+2) at 0.67 eV; (+2/+1) at 3.30 eV; (+1/−1) at 3.43 eV; (−1/−2) at 4.45 eV. Not all of that study's levels are settled.", "At a charge of +2, it has 6 N at 2.16 to 2.22 Å and 3 Al at 2.28 to 2.38 Å, and one Al atom has moved 0.8 Å away from it. At a charge of +3, with one unpaired electron and 67% of the atoms' spin on one Ru, it has 6 N at 2.05 to 2.23 Å and 3 Al at 2.31 to 2.44 Å, and one Al atom has moved 0.9 Å away from it. At a charge of +1, with one unpaired electron and 70% of the atoms' spin on one Ru, it has 6 N at 2.22 to 2.57 Å and 5 Al at 2.32 to 2.57 Å, and one Al atom has moved 0.9 Å away from it. At a charge of −1, with one unpaired electron and 75% of the atoms' spin on one Ru, it has 2 N at 2.03 Å and 2 Al at 2.16 to 2.33 Å, and one Al atom has moved 1.1 Å away from it. At a charge of −2, it has 2 N at 2.08 to 2.12 Å and 3 Al at 2.17 to 2.50 Å, and one Al atom has moved 1.0 Å away from it.", "At a charge of 0 it can rearrange, but the best such structure that was found misses being stable by 0.17 eV where it comes nearest: it has 4 N at 2.06 to 2.40 Å and 5 Al at 2.23 to 2.50 Å.", "The defect's own relaxation in HSE06 gained 0.05 eV at +4, 0.04 eV at +3, 0.03 eV at +2, 0.03 eV at +1, 0.01 eV at 0, 0.03 eV at −1, 0.03 eV at −2, 0.02 eV at −3 and 0.02 eV at −4.", "At a charge of +1 the defect can capture a hole from the valence-band top, which frees 3.22 eV. The atoms then move, by 2.8 amu^½ Å in mass-weighted distance, and give 1.16 eV to phonons, so the emission peaks at 2.05 eV. Of that relaxation, 0.26 eV is the correction for the cell's size, mostly for the ions' polarisation beyond it. The motion and its forces are only those within the cell. By the forces that set off that motion, the phonons' mean energy is 60 meV, and so the Huang–Rhys factor is 19. That makes the band 0.62 eV wide at half its height in the cold, and 0.69 eV at 300 K. The two states' parabolas cross 0.91 eV up, which is the classical barrier to capture without light. Any error in HSE06's gap passes into these energies. Stiff modes rule the phonons' mean energy, so the Huang–Rhys factor is a lower bound. This isn't the light of a transition within Ru's own d or f shells, which wasn't calculated. This hybrid's light, as it's calculated here, wasn't checked against measurement.", "Where Ru has a partly filled d or f shell, its levels are less sure, since its starting structures and spins come from semilocal functionals, and a hybrid too can misplace such a shell. That near the conduction-band bottom, and at so high a charge, (−1/−2) may not lie in the gap at all, given the error of the correction for the cell's size.", "HSE06 often makes so wide a gap too narrow, by a few tenths of an eV or, in the widest, by over 2 eV, so levels may lie further from one edge or both than is given, and one just inside the true gap may be missed.", "At a charge of −1 and −2 the larger supercell changed the energy by far more than is usual, so the two cells may have relaxed to different structures, and the energies and levels there are less sure."], "on DD-RSH-CAM": ["Our DFT code then relaxed the perfect cell and ten of the defect's structures in DD-RSH-CAM, on the same lattice. The perfect cell's atoms moved by up to 0.01 Å, which gained 0.01 eV, and the defect's structures were given the same moves beforehand. The valence-band top and the gap of 5.22 eV are DD-RSH-CAM's by our DFT code for the crystal's own cell, whose atoms were relaxed likewise, but on a k-mesh and with its symmetry kept. That widened the gap by 0.01 eV. DD-RSH-CAM's share of exact exchange falls from 100% at short range to 22% at long range, which is the inverse of the crystal's electronic permittivity, and is half way between at 0.3 Å.", "The study in r²SCAN has these doubts. The closed shell at a charge of 0 came out unstable beside a stable open one, from whose structure it may not have been started. So a lower form or spin of it may have been missed, and its energy and levels aren't settled. The hybrid started only from its structures, so a level beside a charge of 0 isn't settled here either.", "At each structure's end our DFT code searched for a lower electronic state, with the net spin free. The atoms were held in that search, so it can miss a state that is lower only once they have moved. For the states that count it found none more than 0.03 eV lower.", "With r²SCAN, VASP also relaxed the states that are stable or nearly so in a larger supercell, of 128 atoms whose images lie 12.0 Å apart, and corrected them likewise. That changed their energies by −0.06 eV at +3, +0.03 eV at +2, +0.13 eV at +1, +0.11 eV at 0, +0.56 eV at −1 and +0.81 eV at −2. DD-RSH-CAM wasn't run in that cell, and its energies at those charges are given the same changes. A still larger cell might move a level by up to as much again, either way. Any other charge takes the change of the nearest one that was repeated.", "As the Fermi level rises through the gap, the defect's charge seems to go from +3 to +2, then +1, then −1, then −2. (+3/+2) lies 0.90 eV above the valence-band top and 4.31 eV below the conduction-band bottom. (+2/+1) lies 3.67 eV above the valence-band top and 1.54 eV below the conduction-band bottom. (+1/−1) isn't settled, and came out 4.03 eV above the valence-band top and 1.19 eV below the conduction-band bottom. It takes more than one electron at once (negative U), and there the charge 0 lies 0.32 eV higher. (−1/−2) lies 5.16 eV above the valence-band top and 0.06 eV below the conduction-band bottom.", "Counting from the valence-band top, the study from r²SCAN's energies, in HSE06's gap of 4.5 eV, has (+3/+2) at 0.67 eV; (+2/+1) at 3.30 eV; (+1/−1) at 3.43 eV; (−1/−2) at 4.45 eV. That puts (+3/+2) 3.86 eV, (+2/+1) 1.23 eV, (+1/−1) 1.10 eV and (−1/−2) 0.08 eV below HSE06's conduction-band bottom. Not all of that study's levels are settled.", "At a charge of +2, it has 6 N at 2.16 to 2.22 Å and 3 Al at 2.27 to 2.38 Å, and one Al atom has moved 0.8 Å away from it. At a charge of +3, with one unpaired electron and 73% of the atoms' spin on one Ru, it has 6 N at 2.05 to 2.23 Å and 3 Al at 2.31 to 2.45 Å, and one Al atom has moved 0.9 Å away from it. At a charge of +1, with one unpaired electron and 73% of the atoms' spin on one Ru, it has 6 N at 2.21 to 2.55 Å and 5 Al at 2.31 to 2.58 Å, and one Al atom has moved 0.9 Å away from it. At a charge of −1, with one unpaired electron and 77% of the atoms' spin on one Ru, it has 2 N at 2.02 to 2.05 Å and 2 Al at 2.16 to 2.32 Å, and one Al atom has moved 1.1 Å away from it. At a charge of −2, it has 2 N at 2.09 to 2.11 Å and 3 Al at 2.16 to 2.48 Å, and one Al atom has moved 1.0 Å away from it.", "At a charge of 0 it can rearrange, but the best such structure that was found misses being stable by 0.32 eV where it comes nearest: it has 4 N at 2.06 to 2.40 Å and 5 Al at 2.22 to 2.51 Å.", "The defect's own relaxation in DD-RSH-CAM gained 0.08 eV at +4, 0.05 eV at +3, 0.04 eV at +2, 0.03 eV at +1, 0.02 eV at 0, 0.04 eV at −1, 0.05 eV at −2, 0.04 eV at −3 and 0.04 eV at −4.", "At a charge of +1 the defect can capture a hole from the valence-band top, which frees 3.67 eV. The atoms then move, by 2.8 amu^½ Å in mass-weighted distance, and give 1.19 eV to phonons, so the emission peaks at 2.48 eV. Of that relaxation, 0.26 eV is the correction for the cell's size, mostly for the ions' polarisation beyond it. The motion and its forces are only those within the cell. By the forces that set off that motion, the phonons' mean energy is 63 meV, and so the Huang–Rhys factor is 19. That makes the band 0.64 eV wide at half its height in the cold, and 0.70 eV at 300 K. The two states' parabolas cross 1.3 eV up, which is the classical barrier to capture without light. Any error in DD-RSH-CAM's gap passes into these energies. Stiff modes rule the phonons' mean energy, so the Huang–Rhys factor is a lower bound. This isn't the light of a transition within Ru's own d or f shells, which wasn't calculated. This hybrid's light, as it's calculated here, wasn't checked against measurement.", "Where Ru has a partly filled d or f shell, its levels are less sure, since its starting structures and spins come from semilocal functionals, and a hybrid too can misplace such a shell. That near the conduction-band bottom, and at so high a charge, (−1/−2) may not lie in the gap at all, given the error of the correction for the cell's size.", "At a charge of −1 and −2 the larger supercell changed the energy by far more than is usual, so the two cells may have relaxed to different structures, and the energies and levels there are less sure."]}, "run_times": ["HSE06 single point, with a search for lower states, in our DFT code, 2 runs (64 to 65 atoms): 73 to 89 s each on 8 vCPUs (AMD EPYC, Intel Xeon).", "HSE06 relaxation, with a search for lower states, in our DFT code, 11 runs (64 to 65 atoms): 68 to 1,003 s each on 8 vCPUs (AMD EPYC, Intel Xeon).", "HSE06 band edges of the host in our DFT code (16 atoms): 20 s on 16 vCPUs (AMD EPYC).", "HSE06 relaxation of the host's own cell in our DFT code (16 atoms): 82 s on 8 vCPUs (Intel Xeon).", "HSE06 band edges of the host in our DFT code (16 atoms): 69 s on 8 vCPUs (Intel Xeon).", "DD-RSH-CAM single point, with a search for lower states, in our DFT code, 2 runs (64 to 65 atoms): 130 to 201 s each on 8 vCPUs (AMD EPYC, Intel Xeon).", "DD-RSH-CAM relaxation, with a search for lower states, in our DFT code, 11 runs (64 to 65 atoms): 85 to 1,946 s each on 8 vCPUs (AMD EPYC, Intel Xeon).", "DD-RSH-CAM band edges of the host in our DFT code (16 atoms): 29 s on 16 vCPUs (AMD EPYC).", "DD-RSH-CAM relaxation of the host's own cell in our DFT code (16 atoms): 123 s on 8 vCPUs (Intel Xeon).", "DD-RSH-CAM band edges of the host in our DFT code (16 atoms): 55 s on 8 vCPUs (Intel Xeon).", "HSE06 single point of a reference in our DFT code (2 atoms): 31 s on 8 vCPUs (AMD EPYC).", "r²SCAN single point, with a search for lower states, in our DFT code, 6 runs (64 to 65 atoms): 17 to 57 s each on 8 vCPUs (AMD EPYC, Intel Xeon).", "r²SCAN single point of a reference in our DFT code (2 atoms): 7 s on 8 vCPUs (AMD EPYC).", "G₀W₀ of the host in our DFT code (16 atoms): 14 s on 16 vCPUs (AMD EPYC).", "G₀W₀ of a doped supercell in our DFT code, 3 runs (65 atoms): 29 to 77 s each on 16 vCPUs (Intel Xeon)."]}